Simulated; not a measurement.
{"formula": "Fe2CoGa", "space_group": "F-43m", "property": "surface energy and work function", "of": {"face": "(1 1 1)", "terminations": ["half a plane of Fe, with Ga at 0.83 Å beneath it as cut", "half a plane of Fe, with Fe at 0.83 Å and Co at 1.65 Å beneath it as cut"]}, "method": {"name": "r²SCAN on a slab", "program": "dft", "known_error": "In our r²SCAN tests on four faces of Fe and Ni, work functions were 0.25 to 1.0 eV too low, and Fe's mean surface energy matched measurement; other magnets' are untested."}, "notes": ["The slab was started in the crystal's magnetic order, and no other was tried at the face.", "The surface stress is rough: in our test on one face of a metal, it went from 0.8 to 1.9 N/m with the mesh and the thickness.", "The moments are sizes, for each element's outermost atoms, however deep those lie. Each is within a sphere whose radius is about 0.4 of its atom's shortest bond, so a change in that bond at the face changes the value by that alone.", "The cut leaves half of one plane on each side, and a face that ends in a whole plane can have very different values.", "The cut breaks 35.2 Fe–Ga (2.48 to 2.86 Å), 28.2 Fe–Co (2.48 to 2.86 Å), 14.1 Fe–Fe (2.48 Å) and 7.0 Co–Ga (2.48 Å) bonds per nm², for the two new faces together.", "The slab's two sides differ, so its energy and stress are their means, and any pair of numbers is in the order of the terminations.", "The slab is bare and stoichiometric. A learned potential (PET-OMat) chose its cut and starting positions, from which r²SCAN relaxed it, with its middle held. A reconstruction may have been missed, and no other thickness was tried.", "The remaining notes are on the crystal's structure and ground state.", "r²SCAN puts the magnetic metals Cr, Fe and Co too low in energy beside many of their compounds, so one that has been made can seem unstable, most of all where that element is among its competing phases.", "r²SCAN can give a metal moments that are too large, or that the real one lacks, and can choose the wrong order."], "structure": {"cell": {"a": 5.728}, "sites": [["Fe", "4a", 0, 0, 0], ["Fe", "4c", 0.25, 0.25, 0.25], ["Co", "4b", 0.5, 0.5, 0.5], ["Ga", "4d", 0.75, 0.75, 0.75]], "relaxed_in": "r²SCAN", "starting_structure": "a calculated one from the Materials Project", "slab": {"atoms": 32, "thickness_A": 13.2, "surface_cell": {"a": 4.05, "b": 7.02, "gamma": 90.0}}}, "values": {"mean_surface_energy_J_per_m2": 2.19, "work_function_eV": [4.24, 3.95], "mean_tensile_surface_stress_averaged_over_directions_N_per_m": 2.2, "outer_atoms_move_out_from_slab_middle_A": [{"Fe": -0.3}, {"Fe": -0.11}], "moment_within_spheres_of_topmost_atoms_μB": [{"Fe": 2.91, "Co": {"least": 1.36, "greatest": 1.68}}, {"Fe": 3.17, "Co": 1.66}], "their_moment_within_spheres_in_the_crystal_μB": [{"Fe": 2.51, "Co": 1.54}, {"Fe": 2.51, "Co": 1.54}]}, "ground_state": {"method": "r²SCAN", "program": "dft", "energy_above_hull_meV_per_atom": 69, "magnetic_order": "ferromagnetic"}, "notes_on_the_results": {"notes": ["Another cut of this face gives 2.22 J/m², as the mean of its two sides."]}, "run_times": {"this_property": ["The learned potential PET-OMat, first guess at the structure, which DFT may not use (4 atoms): 8 s on 4 vCPUs (Intel Xeon).", "The learned potential PET-OMat, screening and relaxations of candidate slabs, 3 runs (at most 96 atoms): from 29 s (1 face) to 72 s (7 faces) on 16 vCPUs, summing to 2.2 min.", "r²SCAN relaxation in a fixed cell (24 atoms, 63 k-points, spin-polarised, cell with vacuum, 5 steps): 1.8 min on 16 vCPUs (Intel Xeon).", "r²SCAN single point (24 atoms, 140 k-points, spin-polarised, cell with vacuum): 3.0 min on 16 vCPUs (Intel Xeon).", "r²SCAN single point (4 atoms, 4,480 k-points, spin-polarised): 5.9 min on 4 vCPUs (AMD EPYC 7R43).", "r²SCAN single point (8 atoms, 2,240 k-points, spin-polarised): 7 s on one H100 GPU.", "r²SCAN relaxation in a fixed cell, 5 runs (spin-polarised, cell with vacuum): from 54 s (16 atoms, 81 k-points, 5 steps) to 7.0 min (32 atoms, 54 k-points, 6 steps) on 16 vCPUs, summing to 14 min.", "r²SCAN single point, 7 runs (spin-polarised): from 44 s (16 atoms, 196 k-points, cell with vacuum) to 6.4 min (32 atoms, 98 k-points, cell with vacuum) on 16 vCPUs, summing to 15 min.", "r²SCAN single point, 2 runs (4 atoms, spin-polarised): 3.2 min (3,920 k-points) and 3.7 min (4,508 k-points) on 4 vCPUs (Intel Xeon).", "Together these used 10 vCPU-hours and 7 s of an H100.", "These runs were for 6 cuts of its faces together."]}}